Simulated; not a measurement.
{"formula": "AuSeO3", "space_group": "P-1", "property": "refractive index and optical absorption", "method": {"name": "r²SCAN+rVV10 by independent particles, moved to HSE06's gap, without excitons, local fields, phonons or spin–orbit coupling", "program": "dft", "known_error": "In our tests on 54 crystals with direct gaps over 1.2 eV, it missed the refractive index measured below the gap by 3% on average, while Abbe numbers were about a quarter too high, and absorption near the edge was often only half the measured."}, "notes": ["Local fields would lower the index and the absorption most for light polarised perpendicular to its layers. In our tests on four layered semiconductors, that index less the one within the layers was 0.2 to 0.6 too high, so a large birefringence may be half the real one, and a small one many times too small or of the wrong sign. If p, d or f levels of Au form a band edge, spin–orbit coupling mixes them, which can brighten a weak or forbidden transition, though not one that parity forbids, and can shrink the spread between polarisations.", "The onsets share the error of HSE06's gap. In our tests on 150 semiconductors to which it gave 1 to 4 eV, HSE06 missed the measured gap by 0.3 eV on average, and was up to about 1 eV too narrow in ionic ones.", "Coordinates of k are in the reciprocal axes of the conventional cell.", "The remaining notes are on the crystal's structure and ground state.", "In our tests on compounds of Rh, Ir, Pd, Pt or Au with oxygen or a halogen, the gap in r²SCAN+rVV10 was typically 30 to 50% narrower than HSE06's, which may itself be too wide.", "With spin–orbit coupling a gap in r²SCAN+rVV10 is usually too narrow, so it needn't be nearer the real one than the gap without."], "caution": "Some of these results are doubtful; see the notes after them.", "values": {"refractive_index_at_long_wavelengths": 2.21, "electronic_permittivity": 4.9, "refractive_index_at_589_nm": 2.37, "refractive_index_at_589_nm_by_polarisation": {"at 32° from b": 2.09, "at 44° from a": 2.37, "at 51° from c": 2.63}, "birefringence_at_long_wavelengths": 0.35, "birefringence_at_589_nm": 0.538, "abbe_number": null, "onset_of_direct_absorption_at_1_per_μm_eV": 2.47, "onset_above_band_gap_eV": 0.19, "onset_of_direct_absorption_at_10_per_μm_eV": 2.64, "direct_absorption_at_589_nm_per_μm": 0, "efficiency_of_an_ideal_solar_cell_0.5_μm_thick_by_direct_absorption_percent": 12.0}, "structure": {"cell": {"a": 4.481, "b": 4.754, "c": 7.35, "alpha": 80.81, "beta": 79.92, "gamma": 87.64}, "sites": [["Au", "1a", 0, 0, 0], ["Au", "1b", 0, 0, 0.5], ["Se", "2i", 0.4573, 0.6063, 0.2477], ["O", "2i", 0.1781, 0.6284, 0.1081], ["O", "2i", 0.265, 0.663, 0.4571], ["O", "2i", 0.3893, 0.0554, 0.8208]], "relaxed_in": "r²SCAN+rVV10", "starting_structure": "a calculated one from the Alexandria database"}, "ground_state": {"method": "r²SCAN+rVV10", "program": "dft", "energy_above_hull_meV_per_atom": 33, "magnetic_order": "none"}, "notes_on_the_results": {"notes": ["Every transition is moved up by 0.95 eV, which makes the least direct gap 2.43 eV, as in HSE06. The band gap in HSE06 is 2.29 eV, and without phonons nothing is absorbed between the two.", "The transition across r²SCAN+rVV10's least direct gap, at the zone-boundary point k = (0, 0.5, 0.5), is forbidden or nearly so: its Kane energy 2|p|²/m is under 0.01 eV. The first transition at that point whose mean Kane energy is 1 eV or more lies 2.59 eV higher.", "Some polarisation reaches 1 per μm at 2.46 eV, and at 2.63 eV all of them do, a spread of 0.17 eV. The first polarisation lies at 45° from a and the last at 33° from c, 86° apart.", "Up to 9 eV, the mean ε₂, smoothed, has peaks of 1.9 at 2.8 eV, 3.9 at 4.8 eV and 5.1 at 7.6 eV.", "The mean index rises by 0.3384 from 656 to 486 nm, for an Abbe number of 4.1, which doesn't count, since the crystal absorbs at or near those wavelengths.", "Sunlight (AM1.5G) offers 9.2 mA/cm² above the band gap of 2.29 eV, of which a film 500 nm thick on a mirror, with no reflection at its front, absorbs 6.6 by direct transitions. With only the radiative loss of a perfect absorber with that gap, a film's efficiency would be 12.0%.", "Spin–orbit coupling, which is left out, narrows the least direct gap by 0.11 eV, and may move the onsets by as much.", "The remaining notes are on the crystal's structure and ground state.", "The crystal's relaxation moved far from the starting structure.", "Learned potentials relaxed some other structures of this formula and put them higher, and DFT didn't calculate them, so one may still be lower."]}, "run_times": {"this_property": ["HSE06 single point with band energies (10 atoms, 108 k-points, bands at 8 k-points): 34 s on 16 vCPUs (AMD EPYC).", "r²SCAN+rVV10 single point with independent-particle optics, 2 runs (10 atoms, 120 k-points): 29 s (1 k-point for the optics, 14 empty bands) and 5.3 min (33 empty bands) on 4 vCPUs (AMD EPYC).", "Together these used 32 vCPU-minutes."]}}